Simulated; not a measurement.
{"fragment": "SiH4", "formula": "SiH4", "covered_by": "iPr-amd*, 2 in the cell, or 1.3 a nm²", "abbreviations": {"iPr-amd": "N,N'-diisopropylacetamidinate, C8H17N2"}, "face": "CoSi(100)", "about": "Part of a network of reactions for the thermal atomic layer deposition of CoSi on itself. The slab was cut from the crystal at rev-vdW-DF2's lattice (a = 4.419 Å), and is 7.5 Å thick, with its lowest 50% of atoms held and Co and Si outermost. In rev-vdW-DF2 it had the lowest surface energy, by only 1 to 3%, of 29 endings of 6 low-index faces that aren't polar, each in its smallest cell, at chemical potentials midway between those of the film's equilibria with its two neighbouring solids. In rev-vdW-DF2's tests of this slab with Cl, CO and an adatom, a finer k-mesh than the energies' moved an energy of adsorption by up to 0.008 eV (0.5%), a wider cell (where the site was the same) by 0.005 eV (0.3%), and more held layers by 0.01 eV (0.7%), where the percentages are of those energies' mean size. The clean slab has no moment in rev-vdW-DF2, but r²SCAN+rVV10 has a magnetic state that is 20 meV an atom lower, which isn't used.", "method": "Plane-wave PAW DFT in our DFT code. rev-vdW-DF2 made the structures and vibrations, from starts that learned potentials proposed, and r²SCAN+rVV10, optB88-vdW and RPBE are single points on those structures. optB88-vdW is close kin to rev-vdW-DF2, so their agreement shows little. RPBE has no dispersion, so it binds large fragments too weakly, to the slab and to each other. A star marks what is adsorbed. Energies are electronic, with no zero-point energy unless they say so. PET-MAD ran with D3 dispersion. The slab is Co64Si64, with its lowest 64 atoms held, in a cell of 1.56 nm² by 27.5 Å, with a dipole correction. Its k-mesh is 2×2 shifted for structures and 2×2 shifted for energies, which are extrapolated from a Gaussian smearing of 0.2 eV. Each energy had a search for lower electronic states. rev-vdW-DF2's also tested for a magnet, and the other methods have spin only where it found one. In a bond or a structure the slab's atoms are marked (s) and the layer's (l), and z is from the slab's highest atom under the layer alone. Atoms count as bonded within 1.22 times the sum of their covalent radii plus 0.1 Å, and hollows of different stacking aren't told apart. Wavenumbers are with the slab held still, so by the reduced mass the stretch of a bond to one of its atoms is too low, by up to about half where that atom is much the lighter. The layer is held still too, so the stretch of a heavy atom's bond to one of its light atoms can be several times too low. The layer's copies are spectators, and whatever the equation names is added to them. Every structure has that same count, which stay whole on the slab but are arranged anew, and its energy is taken against the layer alone, as its own search arranged it, which needn't be the lowest way. What is added can squeeze the spectators into the rest of a small cell, which can cost more than on a wide face at this coverage. Only a metal atom that is added, bare or in a complex, may bond to spectators, and not if one of its ligands is their like. Any other bond to one counts as another species, and so as another step. Whether such a layer would form, or last at a process's temperature, isn't tested here.", "the_layer_alone_in_rev-vdW-DF2": {"copies_by_their_bonds": {"N to 1 Co; N to 1 Si": 2}}, "known_errors": ["Against 9 binding energies of H, O and small molecules on Ru, Rh and Ir, derived from measurements, the mean absolute error was 0.33 eV (29% of the mean size) in rev-vdW-DF2, 0.49 (43%) in r²SCAN+rVV10, 0.33 (29%) in optB88-vdW and 0.29 (25%) in RPBE. In rev-vdW-DF2, all of them were too strong. RPBE's error is mostly that of NH₃ and two alkanes, which it binds too weakly or not at all. In rev-vdW-DF2, 7 differences between them of over 0.2 eV (0.61 on average) were 25% off, and 100% had the right sign. So rev-vdW-DF2 missed our pass mark (0.2 eV and 25%, with differences under 50% off and 85% right in sign). Trends between faces are barely tested. No measured case had a halogen, a precursor or a large ligand, or was on Mo or a compound.", "That check is of clean faces. Among spectators only two values were checked, water's binding among O on Ru and CO's barrier to burning among O on Rh (with 0.44 of a layer, against the measured 0.5), and the mean absolute error was 0.18 eV (20% of the mean size) in rev-vdW-DF2, 0.33 (37%) in r²SCAN+rVV10, 0.18 (21%) in optB88-vdW and 0.27 (30%) in RPBE. These are too few for a pass.", "A lower arrangement may exist. A fragment that is no step's reactant has seldom had such a start.", "Of 161 random states and tops on covered faces, a search twice as long from another seed found one lower by over 0.1 eV for 29 (18%), by 1.12 eV at most, and only a higher one for 25. It found one for 1 of the 2 that had none.", "In 14 random cases with no spin in the narrower cells, VASP's r²SCAN+rVV10 gave the saddles' heights over their two ends within 0.008 eV of this program's on average (1.0% of their mean size), and 0.04 eV at worst."], "search": "The learned potential PET-MAD relaxed 56 starts, and then 32 changes to the lowest. The starts brought the free molecule down onto the layer or into a hole in it, or took its poses from the clean face, so a lower form may lie behind a barrier. Some were set aside, as it broke up (16 starts). Another learned potential relaxed the lowest again. DFT relaxed 5 of the proposed structures.", "reaction": "SiH4(g) → SiH4*", "its_energy_eV": {"covered": {"rev-vdW-DF2": -1.14, "r²SCAN+rVV10": -1.34, "optB88-vdW": -1.09, "RPBE": -0.27, "range": "1.07 eV, 111% of their mean size (0.25 eV without RPBE)", "signs": "agree"}}, "entrance": "PET-MAD pressed the molecule through the layer onto the slab and lifted it off in several ways, and DFT relaxed only the highest point of the lowest one or two, with the height of its centre held and springs that keep its bonds from stretching far, which can raise it. A point whose layer then moved by over 0.8 Å is passed over, so the easiest way in may be lower. It lay 6.4 Å from the slab, and at -0.08 eV against the free molecule in rev-vdW-DF2. So no clear barrier over the gas was seen, but the potential may hide one further in. The layer moved by up to 0.5 Å in that relaxation, so a point further in may lie higher.", "in_rev-vdW-DF2": {"bonded": "Si to 1 Co; H to 1 Co", "bonds_to_the_slab_Å": {"Si1–Co(s)": [2.29], "H2–Co(s)": [1.51]}, "own_bonds_Å": {"Si1–H2": 1.87, "Si1–H3": 1.52, "Si1–H4": 1.51, "Si1–H5": 1.51}, "bader_charge_e": -0.13, "bader_charges_e": {"Si1": 2.12, "H2": -0.27, "H3": -0.65, "H4": -0.66, "H5": -0.67}, "work_function_eV": {"the_layer_alone": 3.44, "with_it": 3.56}, "wavenumbers_cm-1": "94 125 240 271 433 531 571 760 895 916 935 1874 1969 2045 2060", "to_the_nearest_spectators_Å": ["H2–H(l) 2.11", "H5–H(l) 2.44"], "structure_Å": "Si1 0.00 0.00 2.03; H2 1.14 1.28 1.26; H3 -1.23 -0.89 1.98; H4 -0.37 1.06 3.03; H5 1.01 -0.85 2.76; Co(s) 0.63 0.73 -0.05; H(l) 2.82 2.46 1.72; H(l) 3.29 -1.62 3.19"}, "notes": ["So that value says nothing of the layer's effect, and isn't given."], "doubts": ["Some of these results are doubtful; see the notes after them."], "notes_on_the_results": {"doubts": ["On PET-MAD 16 of 56 starts of SiH4* broke up, so it may split where it reaches the slab, as most of those starts put it in a ready hole in the layer. Its state is only the lowest that stayed whole."]}, "run_times": ["a search for a fragment's layers with the learned potential PET-MAD (236 atoms): 4,004 s on 16 vCPUs (AMD EPYC).", "anneals by molecular dynamics, and relaxations with a learned potential, and not DFT (182 atoms): 47 s on one shared H100.", "relaxations with a learned potential, and not DFT, 2 runs (182 to 187 atoms): 3 s each on one shared H100.", "rev-vdW-DF2 relaxation of a slab in our DFT code, 9 runs (182 to 187 atoms): 355 to 1,179 s each on 16 vCPUs (AMD EPYC, Intel Xeon).", "rev-vdW-DF2 single point on a slab in our DFT code, with a search for lower electronic states, 7 runs (182 to 187 atoms): 48 to 4,195 s each on 16 vCPUs (AMD EPYC, Intel Xeon).", "a search for a fragment's poses with the learned potential PET-MAD (133 atoms): 581 s on 16 vCPUs (AMD EPYC).", "a search for a fragment's poses among spectators with the learned potential PET-MAD (187 atoms): 1,621 s on 16 vCPUs (AMD EPYC).", "r²SCAN+rVV10 single point on a slab in our DFT code, with a search for lower electronic states, 4 runs (182 to 187 atoms): 302 to 545 s each on 16 vCPUs (AMD EPYC).", "optB88-vdW single point on a slab in our DFT code, with a search for lower electronic states, 4 runs (182 to 187 atoms): 57 to 81 s each on 16 vCPUs (AMD EPYC).", "RPBE single point on a slab in our DFT code, with a search for lower electronic states, 4 runs (182 to 187 atoms): 56 to 107 s each on 16 vCPUs (AMD EPYC, Intel Xeon).", "rev-vdW-DF2 force constants of an adsorbate by finite differences in our DFT code (187 atoms): 1,956 s on 16 vCPUs (AMD EPYC).", "rev-vdW-DF2 relaxation with a molecule's height held in our DFT code, with the learned potential PET-MAD choosing the steps, 2 runs (187 atoms): 229 to 397 s each on 16 vCPUs (AMD EPYC, Intel Xeon)."]}